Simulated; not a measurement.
{"material": "amorphous SiO₂/largely crystalline HfO₂ with an oxide layer of 75% Al and 25% B", "family": "dipole layers between amorphous silica and largely crystalline hafnia", "design": {"dopant": "Al", "codopant": "B", "share": 25}, "added_cations_1e14_per_cm2": {"Al": 5.44, "B": 1.81}, "method": "Learned potentials made this structure. NEP89 quenched the two films, and PET-MAD relaxed them, and then, with every mass set to 25 u, melted the middle of the stack at 5000 K, held it at 3200 K for 4.5 ps, cooled it to 1400 K in 9 ps and then to 100 K, and relaxed it. r²SCAN at 500 eV (PAW, Γ point, dipole correction) then relaxed it for up to 12 steps, towards 0.12 eV/Å. Atoms tagged 0 stayed where the potentials put them, and those tagged 2 moved as one body. The undoped stacks' and crystalline oxides' values were calculated beforehand in the DFT code, with the same PAW files. A threshold shift is the vacuum step of a blank, which is the same stack with a layer of HfO₂, less this stack's.", "check_against_measurements": "This method missed its check: for six elements, differences between mean shifts were 0.32 V off, where 0.25 was allowed and predicting no change gives 0.44. That supports a large change's direction, and not its size. The other quantities are unchecked. Measured with Al alone, in other stacks: +40 mV for each 10¹⁴/cm² (Suarez-Segovia et al., IEEE Electron Device Letters), and +0.12 V for 0.56 nm of its oxide (Zheng et al., IEEE Transactions on Electron Devices, 2022). No measured shift was compared for B.", "limits": "There is no silicon channel, gate metal or fixed charge, and the layer was put at the interface by hand. The potentials have no explicit long-range electrostatics. PET-MAD's energies favour large dipoles more than r²SCAN's do, so it probably exaggerates differences between layers. The slab's free faces can set its gap. The melt's height is fixed by an assumed volume for each oxide, which the added thickness mostly repeats.", "note": "This is one small glass. Its step scatters from glass to glass by 0.6 to 1.2 V, depending on the layer, so only the mean of many is a prediction. A state's shares are as the DFT code divides it among the atoms, and another division would give other shares.", "zero_of_the_shifts": "The blank only adds HfO₂ to HfO₂, which should shift nothing, yet its vacuum step lies 0.26 ± 0.05 V from that of the stack with no layer, for an unknown cause. So the zero of these shifts is unsure by about that much, and those from the blank were mostly more negative than the measured ones.", "threshold_shift_of_all_cells_V": {"mean": 0.13, "standard_error": 0.077, "cells": 128, "mean_from_the_stack_with_no_layer": 0.394}, "r2SCAN": {"vacuum_step_hafnia_less_silica_eV": -0.97, "slab_gap_eV": 4.355, "highest_filled_state_shares": {"O": 0.95, "Si": 0.0, "Hf": 0.04, "B": 0.0, "Al": 0.02}, "lowest_empty_state_shares": {"O": 0.39, "Si": 0.0, "Hf": 0.61, "B": 0.0, "Al": 0.0}, "threshold_shift_V": -0.524, "largest_force_left_eV_per_angstrom": 0.063, "dopants": {"Al": {"effective_coordination_number": 4.04, "oxygen_bond_angstrom": 1.769, "share_of_its_oxygens_on_Si": 0.23, "share_of_its_oxygens_on_Hf": 0.64}, "B": {"effective_coordination_number": 2.9, "oxygen_bond_angstrom": 1.374, "share_of_its_oxygens_on_Si": 0.33, "share_of_its_oxygens_on_Hf": 0.17}}, "Si_O_Si_bridges": 45, "oxygens_on_one_Si": 6, "O_O_bonds": 0}, "HSE06_on_that_structure": {"vacuum_step_hafnia_less_silica_eV": -1.078, "slab_gap_eV": 5.434}, "structure_from_the_learned_potentials": {"cell_angstrom": [10.5, 10.5, 29.0], "elements": "O Si Si O O Si Si O O Si O O Si O O O O O Si O O O O O O O O O Si O O Si O O O Si Si O O O Si O O O Si O O Si O O Si Si Si O Si O O O O Si O O Si Si Si O Si Si O O O O Hf Hf O Hf Hf O O O Hf Hf O O O O O O O O O O Hf O O O Hf Hf Hf O O O O O O Hf O Hf O O O O O O O O O Hf Hf Hf O O O Hf O O O Hf O O Hf Hf Hf O O Hf O O Hf O O Hf O Hf B O Al O Al O Al B O O Al O O O O O Al O Al O", "tags": "10001011111010010011000010101010111011110000100001011100011010100010011012111211221212221212222112122111222112121122222121111112121121222211112211111111111111111111", "positions_angstrom": [[10.145, 0.017, 10.255], [2.773, 7.508, 6.357], [5.548, 6.995, 7.161], [3.584, 1.217, 8.102], [2.787, 1.443, 10.777], [3.217, 6.475, 8.867], [0.098, 4.979, 10.813], [3.36, 10.189, 12.655], [4.48, 10.105, 10.272], [4.828, 9.904, 11.858], [8.35, 2.527, 9.418], [2.497, 7.604, 7.956], [2.344, 1.037, 12.289], [8.548, 8.969, 6.199], [0.393, 4.509, 6.935], [10.319, 8.76, 12.339], [6.854, 7.806, 7.673], [10.115, 5.268, 9.298], [3.995, 1.097, 9.693], [0.167, 6.348, 11.634], [9.142, 8.653, 8.769], [6.147, 5.694, 6.399], [2.276, 0.732, 5.969], [8.913, 0.657, 7.736], [1.557, 4.295, 11.014], [10.33, 0.14, 5.592], [0.798, 0.66, 12.433], [8.212, 4.478, 7.643], [10.068, 10.27, 11.876], [4.796, 1.503, 5.819], [9.408, 4.054, 11.386], [2.027, 4.667, 6.889], [2.968, 6.456, 10.475], [8.608, 0.108, 12.444], [5.219, 2.111, 10.013], [0.05, 9.358, 9.19], [5.453, 3.718, 9.844], [2.242, 7.796, 12.493], [5.91, 0.492, 12.327], [4.315, 2.201, 17.683], [6.69, 4.342, 7.1], [7.545, 0.778, 5.476], [4.416, 7.71, 6.205], [2.776, 3.269, 6.479], [7.361, 0.792, 11.693], [5.593, 3.934, 8.242], [2.401, 5.958, 5.921], [9.656, 5.201, 7.751], [9.346, 6.672, 7.14], [7.577, 2.36, 11.918], [8.824, 0.057, 6.204], [3.703, 4.887, 14.54], [0.902, 7.78, 11.624], [0.987, 8.356, 10.081], [1.202, 10.078, 6.297], [2.55, 5.073, 8.377], [4.798, 6.534, 8.521], [6.79, 8.484, 14.659], [4.198, 4.306, 10.612], [6.364, 1.635, 6.232], [6.811, 4.33, 10.495], [6.475, 1.238, 7.815], [8.089, 3.372, 10.79], [3.366, 1.736, 6.586], [7.773, 1.135, 8.798], [0.888, 9.844, 7.887], [2.978, 5.04, 11.362], [8.456, 7.984, 7.465], [6.737, 3.186, 5.988], [3.217, 5.022, 12.953], [7.37, 0.285, 10.125], [1.851, 8.677, 5.703], [4.552, 3.391, 19.387], [4.521, 2.25, 23.099], [6.221, 7.316, 19.365], [8.027, 3.287, 19.371], [0.962, 8.382, 19.439], [2.77, 1.102, 23.523], [1.178, 2.688, 15.233], [9.774, 2.183, 19.713], [2.768, 10.168, 21.995], [6.273, 10.166, 21.994], [1.214, 9.676, 17.902], [4.52, 3.503, 21.517], [4.437, 8.575, 14.737], [6.272, 8.793, 23.464], [9.771, 8.792, 23.475], [8.031, 8.755, 21.512], [6.273, 9.882, 19.88], [2.768, 6.354, 23.524], [3.911, 7.505, 17.461], [4.52, 0.778, 21.708], [9.768, 4.912, 22.0], [8.02, 6.031, 21.704], [6.271, 1.101, 23.522], [2.762, 9.891, 19.856], [7.859, 8.539, 19.453], [4.52, 7.501, 23.096], [2.779, 5.917, 18.146], [1.012, 8.755, 21.512], [8.023, 3.505, 21.515], [9.699, 9.904, 19.735], [2.731, 7.324, 19.653], [6.228, 2.182, 19.412], [1.019, 0.782, 21.706], [2.767, 4.914, 22.002], [4.519, 6.028, 21.709], [1.012, 3.226, 19.445], [6.264, 4.656, 19.91], [6.272, 3.543, 23.47], [2.825, 2.119, 19.679], [8.022, 0.782, 21.703], [1.018, 1.774, 17.92], [2.979, 1.188, 15.754], [1.019, 3.504, 21.52], [2.766, 8.794, 23.463], [6.27, 6.353, 23.522], [8.022, 2.248, 23.097], [6.27, 4.915, 21.999], [9.745, 5.776, 17.775], [4.521, 8.753, 21.512], [5.989, 1.128, 16.03], [1.235, 4.471, 17.797], [6.297, 0.71, 17.894], [7.461, 9.407, 17.608], [9.878, 4.683, 19.707], [9.983, 4.948, 16.041], [8.022, 7.501, 23.095], [7.866, 4.925, 18.04], [9.766, 3.541, 23.473], [9.837, 0.705, 18.122], [2.801, 0.758, 18.182], [1.017, 7.502, 23.096], [2.767, 4.669, 19.844], [9.767, 6.349, 23.524], [9.77, 10.163, 21.997], [9.77, 1.098, 23.524], [1.018, 6.029, 21.708], [4.451, 8.587, 19.326], [2.455, 5.201, 15.594], [4.504, 10.069, 17.967], [0.349, 8.676, 16.3], [2.77, 3.543, 23.475], [1.019, 2.248, 23.102], [5.639, 8.556, 13.986], [8.134, 1.74, 17.891], [4.875, 7.243, 16.018], [4.35, 3.467, 14.915], [7.553, 8.176, 16.247], [9.556, 7.414, 19.277], [1.025, 4.222, 15.973], [2.215, 1.942, 14.866], [1.02, 7.091, 17.688], [4.652, 4.995, 18.022], [2.876, 8.727, 13.791], [6.424, 6.933, 16.824], [1.643, 8.933, 14.93], [2.64, 1.994, 13.516], [5.398, 8.568, 12.59], [9.733, 10.255, 16.36], [4.561, 2.077, 15.889], [9.152, 7.493, 16.471], [6.286, 5.785, 18.349], [4.753, 6.047, 14.81]]}, "structure_after_r2SCAN": {"cell_angstrom": [10.5, 10.5, 29.0], "elements": "O Si Si O O Si Si O O Si O O Si O O O O O Si O O O O O O O O O Si O O Si O O O Si Si O O O Si O O O Si O O Si O O Si Si Si O Si O O O O Si O O Si Si Si O Si Si O O O O Hf Hf O Hf Hf O O O Hf Hf O O O O O O O O O O Hf O O O Hf Hf Hf O O O O O O Hf O Hf O O O O O O O O O Hf Hf Hf O O O Hf O O O Hf O O Hf Hf Hf O O Hf O O Hf O O Hf O Hf B O Al O Al O Al B O O Al O O O O O Al O Al O", "tags": "10001011111010010011000010101010111011110000100001011100011010100010011012111211221212221212222112122111222112121122222121111112121121222211112211111111111111111111", "positions_angstrom": [[10.129, 0.029, 10.234], [2.773, 7.508, 6.357], [5.548, 6.995, 7.161], [3.584, 1.217, 8.102], [2.684, 1.5, 10.634], [3.217, 6.475, 8.867], [0.081, 4.963, 10.807], [3.304, 10.349, 12.538], [4.431, 10.156, 10.169], [4.75, 9.967, 11.74], [8.343, 2.523, 9.428], [2.497, 7.604, 7.956], [2.257, 1.144, 12.152], [8.548, 8.969, 6.199], [0.393, 4.509, 6.935], [10.21, 8.744, 12.283], [6.854, 7.806, 7.673], [10.115, 5.268, 9.298], [3.964, 1.156, 9.66], [0.19, 6.322, 11.647], [9.142, 8.653, 8.769], [6.147, 5.694, 6.399], [2.276, 0.732, 5.969], [8.913, 0.657, 7.736], [1.537, 4.264, 10.909], [10.33, 0.14, 5.592], [0.76, 0.646, 12.404], [8.212, 4.478, 7.643], [10.018, 10.274, 11.849], [4.796, 1.503, 5.819], [9.395, 4.042, 11.389], [2.027, 4.667, 6.889], [2.927, 6.489, 10.452], [8.576, 0.141, 12.44], [5.185, 2.152, 10.029], [0.05, 9.358, 9.19], [5.443, 3.753, 9.848], [2.188, 7.913, 12.459], [5.862, 0.49, 12.28], [4.066, 2.506, 17.398], [6.69, 4.342, 7.1], [7.545, 0.778, 5.476], [4.416, 7.71, 6.205], [2.776, 3.269, 6.479], [7.323, 0.805, 11.685], [5.593, 3.934, 8.242], [2.401, 5.958, 5.921], [9.656, 5.201, 7.751], [9.346, 6.672, 7.14], [7.514, 2.375, 11.907], [8.824, 0.057, 6.204], [3.507, 5.168, 14.42], [0.849, 7.789, 11.612], [0.96, 8.34, 10.069], [1.202, 10.078, 6.297], [2.55, 5.073, 8.377], [4.798, 6.534, 8.521], [6.718, 8.734, 14.328], [4.2, 4.358, 10.629], [6.364, 1.635, 6.232], [6.813, 4.355, 10.476], [6.475, 1.238, 7.815], [8.067, 3.379, 10.794], [3.366, 1.736, 6.586], [7.773, 1.135, 8.798], [0.888, 9.844, 7.887], [2.916, 5.063, 11.288], [8.456, 7.984, 7.465], [6.737, 3.186, 5.988], [3.002, 5.186, 12.866], [7.353, 0.287, 10.119], [1.851, 8.677, 5.703], [4.236, 3.758, 19.058], [4.177, 2.65, 22.759], [5.887, 7.685, 19.076], [7.709, 3.655, 19.041], [0.626, 8.747, 19.12], [2.426, 1.502, 23.183], [0.986, 3.097, 14.848], [9.441, 2.544, 19.37], [2.424, 10.567, 21.656], [5.929, 10.566, 21.654], [0.865, 10.049, 17.589], [4.176, 3.903, 21.177], [4.362, 8.858, 14.561], [5.928, 9.193, 23.124], [9.427, 9.192, 23.135], [7.687, 9.155, 21.172], [5.952, 10.269, 19.537], [2.424, 6.754, 23.184], [3.618, 7.851, 17.179], [4.176, 1.178, 21.368], [9.424, 5.312, 21.66], [7.676, 6.431, 21.364], [5.927, 1.501, 23.182], [2.407, 10.27, 19.524], [7.54, 8.894, 19.144], [4.176, 7.9, 22.756], [2.449, 6.273, 17.823], [0.668, 9.154, 21.172], [7.679, 3.905, 21.175], [9.358, 10.281, 19.4], [2.39, 7.7, 19.336], [5.918, 2.56, 19.13], [0.675, 1.182, 21.367], [2.423, 5.314, 21.662], [4.175, 6.428, 21.369], [0.673, 3.587, 19.118], [5.944, 5.036, 19.578], [5.928, 3.942, 23.13], [2.495, 2.506, 19.332], [7.678, 1.181, 21.364], [0.68, 2.143, 17.576], [2.674, 1.51, 15.516], [0.675, 3.903, 21.18], [2.422, 9.194, 23.124], [5.926, 6.753, 23.183], [7.678, 2.648, 22.758], [5.926, 5.315, 21.659], [9.435, 6.128, 17.41], [4.177, 9.153, 21.172], [5.693, 1.324, 15.732], [0.882, 4.834, 17.482], [5.984, 1.053, 17.634], [7.206, 9.777, 17.307], [9.546, 5.055, 19.378], [9.711, 5.304, 15.672], [7.678, 7.9, 22.755], [7.555, 5.282, 17.708], [9.422, 3.94, 23.134], [9.5, 1.064, 17.763], [2.466, 1.118, 17.862], [0.673, 7.902, 22.757], [2.433, 5.047, 19.503], [9.423, 6.749, 23.184], [9.426, 10.562, 21.658], [9.426, 1.497, 23.185], [0.674, 6.429, 21.368], [4.108, 8.946, 19.015], [2.25, 5.535, 15.449], [4.165, 10.414, 17.663], [0.081, 9.043, 15.976], [2.426, 3.943, 23.135], [0.675, 2.648, 22.762], [5.527, 8.708, 13.756], [7.799, 2.114, 17.555], [4.646, 7.545, 15.819], [4.151, 3.757, 14.762], [7.337, 8.545, 15.966], [9.221, 7.776, 18.937], [0.753, 4.579, 15.665], [1.993, 2.277, 14.574], [0.712, 7.459, 17.369], [4.351, 5.367, 17.7], [2.78, 8.949, 13.679], [6.2, 7.315, 16.579], [1.529, 9.258, 14.757], [2.51, 2.243, 13.256], [5.219, 8.569, 12.385], [9.451, 10.611, 15.986], [4.304, 2.307, 15.624], [8.908, 7.83, 16.16], [5.989, 6.151, 18.066], [4.546, 6.346, 14.615]]}, "run_times": ["melt and quench of 2 cells with the learned potential PET-MAD, 64 runs (164 atoms): 2,180 to 7,327 s each on 4 vCPUs (AMD EPYC, Intel Xeon).", "r²SCAN relaxation, 128 runs (164 atoms): 112 to 1,046 s each on 16 vCPUs (AMD EPYC, Intel Xeon).", "HSE06 single point, 4 runs (164 atoms): 366 to 703 s each on 16 vCPUs (AMD EPYC)."]}